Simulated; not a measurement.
{"series": "A free film of a compound in the phase cubic (Fm-3m) with (110) faces, 8 layers of cations thick, at its crystal's own lattice, with 3 × (H2O taken up) on each face of the cell", "what_changes": "the compound", "about": "These values are gathered from the members' own records, and the series may have further members that aren't given here. A pair of members is compared in the methods that have both. The methods disagree on it if two put it in opposite orders, each by more than any stated margin, and it's otherwise too close to tell if one is within that margin. Signs are counted likewise. A percentage is null where the mean size is within the margin. Agreement between methods doesn't show that they're right.", "quantities": [{"quantity": "the film's energy over the compound's usual crystal, against free H2O at 0 K, in meV per cation", "methods_and_checks": ["Single points, in VASP unless another code is named, on r²SCAN+rVV10 structures that the learned potential PET-MAD searched, at 0 K with static nuclei. One-shot HSE06 is HSE06's energy and levels on r²SCAN+rVV10's orbitals, without self-consistency. r²SCAN+rVV10's adsorption energies of water, with no vibrations, against 10 heats measured on oxides' powders: 39% off on average (our mark is 25%), and 10 are too large in size; the changes between them are 59% off (mark 50%), and 26 of 33 go the right way. This missed our marks. r²SCAN+rVV10's adsorption energies of water and ammonia, with no vibrations, against 6 from thermal desorption off single faces of TiO2 and MgO: 24% off on average (our mark is 25%), and 5 are too large in size; the changes between them are 40% off (mark 50%), and 6 of 6 go the right way. This met our marks. r²SCAN+rVV10's surface energies with water, against 7 measured on powders: 62% off on average (our mark is 25%), and 0 are too large in size; the changes between them are 92% off (mark 50%), and 13 of 17 go the right way. This missed our marks. A search with twice the effort, from another seed, found a lower form, by over 0.02 J/m², in 3 of 34 films with an ending or moved ions that keep their phase. The largest gain was 0.09 J/m², or 8% of their mean surface energy. The records give the forms so found, but a film with no such start may have missed as much."], "members": [{"member": "HfO2", "note": "It has left its phase, as it was cut, and its middle fits the polar orthorhombic (Pca2₁) crystal. Some of its molecules are on no cation, and its levels depend on how those are turned, so they aren't compared.", "r²SCAN+rVV10": -12.2, "r²SCAN": -10.9, "PBEsol": -27.9, "LDA": -129.6, "one-shot HSE06": 21.4}, {"member": "ZrO2", "note": "It has left its phase, as it was cut, and its middle fits the polar orthorhombic (Pca2₁) crystal. Some of its molecules are on no cation, and its levels depend on how those are turned, so they aren't compared.", "r²SCAN+rVV10": -22.9, "r²SCAN": -21.0, "PBEsol": -36.8, "LDA": -136.1, "one-shot HSE06": 9.8}], "agreement": {"margin": 3.0, "all methods": {"on_each_member's_sign": {"agree": 0, "disagree": 2}, "on_each_pair's_order": {"agree": 1, "disagree": 0}}, "r²SCAN against r²SCAN+rVV10": {"on_each_member's_sign": {"agree": 2, "disagree": 0}, "on_each_pair's_order": {"agree": 1, "disagree": 0}, "mean_difference": 1.6, "mean_absolute_difference_as_percent_of_the_mean_size": 9.1, "mean_absolute_difference_in_changes_between_members_as_percent_of_their_mean_size": 5.6}, "PBEsol against r²SCAN+rVV10": {"on_each_member's_sign": {"agree": 2, "disagree": 0}, "on_each_pair's_order": {"agree": 1, "disagree": 0}, "mean_difference": -14.8, "mean_absolute_difference_as_percent_of_the_mean_size": 84.3, "mean_absolute_difference_in_changes_between_members_as_percent_of_their_mean_size": 16.8}, "LDA against r²SCAN+rVV10": {"on_each_member's_sign": {"agree": 2, "disagree": 0}, "on_each_pair's_order": {"agree": 1, "disagree": 0}, "mean_difference": -115.0, "mean_absolute_difference_as_percent_of_the_mean_size": 657.0, "mean_absolute_difference_in_changes_between_members_as_percent_of_their_mean_size": 39.3}, "one-shot HSE06 against r²SCAN+rVV10": {"on_each_member's_sign": {"agree": 0, "disagree": 2}, "on_each_pair's_order": {"agree": 1, "disagree": 0}, "mean_difference": 33.1, "mean_absolute_difference_as_percent_of_the_mean_size": 188.9, "mean_absolute_difference_in_changes_between_members_as_percent_of_their_mean_size": 8.4}}}]}